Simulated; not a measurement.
{"property": "hyperfine couplings of a paramagnetic defect, as ESR and ENDOR would see them", "host": "monoclinic HfO₂", "formula": "HfO2", "defect": "an interstitial Hf", "symbol": "Hf_i", "charge": 3, "spin_S": "1/2", "method": "Every coupling is calculated by DFT, and not measured, in the plane-wave PAW program VASP 6.6.1 (a patched build), with the tensors as in Szász, Hornos, Marsman and Gali (Phys. Rev. B 88, 075202). Each is under its method's name: the screened hybrid HSE06; DD-PBE0, an unscreened hybrid with a share of 1/ε∞ = 0.22 of exact exchange (with ε∞ from r²SCAN in our DFT code); the meta-GGA r²SCAN; or the GGA PBEsol. With less exact exchange a trapped carrier tends to spread further. The cell has 144 sites, on r²SCAN's lattice from our DFT code, with the Γ point alone, a cutoff of 400 eV and the PAW files Hf_sv and O. The starting structure and the spin came from an earlier search over sites, shapes and spins, in r²SCAN and HSE06 in our DFT code. HSE06 relaxed it at that spin, aiming at forces under 0.05 eV/Å. Each method was then made self-consistent at that one structure and spin, from HSE06's orbitals. The contact term includes VASP's perturbative term for the core's polarisation at O, which VASP finds with a GGA's potential in every method. It leaves out the frozen core's polarisation at Hf. No quadrupole coupling is given for Hf, as the field gradient there depends too much on the PAW file or on spin–orbit coupling. The calculation is scalar-relativistic, with no spin–orbit coupling, and so has no g shift and no orbital term. It has no vibrations either. Nuclear spins, moments and abundances are from EasySpin's table, after Stone (IAEA INDC(NDS)-0658 and 0650).", "lab_check": "Couplings of a host's own d metal, or of a guest like it, with spin in its d shell are hardly checked, and may be as poor as those of other transition metals. For transition-metal guests' own nuclei, the method missed its check against 28 measured couplings: HSE06's median error in a coupling's size was 39%, with 8 within 30%. DD-PBE0's was 39%, r²SCAN's 51% and PBEsol's 48%. Even the 16 d³ and d⁵ ions of V to Fe, which have little orbital moment, were all too small in size in HSE06, by 30 to 57%. The 5 d⁷ and d⁸ ions of Co, Ni and Cu, whose orbital term is left out, were all too large, by 15 to 216%. For nuclei other than transition-metal guests' own, the method passed its check against 73 measured couplings of 45 centres: HSE06's median error in a coupling's size was 7%, with 65 within 30%. DD-PBE0's was 7%, r²SCAN's 10% and PBEsol's 19%. HSE06's median error in 16 measured quadrupole couplings' sizes was 8%, and 58 of 71 centres had the point group of their source's model. Signs weren't checked, and many of the measured values were read from abstracts or from others' tables. Another 8 measured centres have no finished calculation.", "known_error": "In tests in HSE06 on a few centres, the largest coupling of the atom with the most spin changed by up to 7% in a cell twice as large (5 centres, in SiC, AlN, Si₃N₄ and HfO₂), by up to 3% with a higher cutoff and finer grids (9 centres), and by under 1% when relaxed further (10). In the first two of those tests, weaker couplings changed by up to 11% and 6%. All of those were at the Γ point. For five more centres in smaller cells of InGaZnO₄, In₂O₃ and ZnO, three of them at a mean-value point, the higher cutoff and finer grids changed none by over 4%. In narrower gaps the spin reaches further, and the errors are larger: for Se⁺ in Si, in PBEsol, 512 sites on a mesh changed the nearest Si's coupling by about 20%, and a weaker one by over a factor of two. Each PAW file was tested on a few small radicals or free ions, against all-electron X2C in PySCF in the same functional, with the coupling's operator by our own code. Each isotope below has VASP's error in a for the worst test with s-like spin, and for the worst with pure p or d spin, whose a comes from polarisation alone, where there was such a test. Those errors are percentages of the all-electron HSE06 value, and a positive one lies on the side away from zero. With p or d spin, much of r²SCAN's and PBEsol's difference from HSE06 in a is this error in the core's treatment, so b and the atoms' spins compare the functionals more fairly. The field gradients weren't tested in that way. Quadrupole couplings of B, Zn, Ga, Ge and In may be somewhat off. Searching 47 defects again, with three times the random moves, found a state that was over 0.1 eV lower at 5 of their 154 stable charges (3%), all in oxides.", "definitions": "Couplings are for H = S·A·I, with the state's whole spin S, and include the sign of the isotope's magnetic moment. The isotropic part a is the contact term. The axial part b is half of the dipolar principal value of largest size, so an axial tensor has a + 2b along its axis and a − b across it. At g = 2, 28.0 MHz splits a line by 1 mT. Vzz is the electric field gradient's principal value of largest size, and η is |Vxx − Vyy|/|Vzz|. In the methods other than HSE06, b and Vzz are from the principal values whose axes lie nearest to HSE06's. An atom's spin is the net spin, in electrons, of all the space that is nearer to it than to any other atom, so a vacancy's is shared among its neighbours. The parts by angular momentum are those within its PAW sphere, which misses much of a diffuse orbital and can take in some of a neighbour's. Places are in Å from the defect's middle. They and the axes are in the Cartesian frame of the primitive cell below. A small v is a vacancy.", "notes": ["Spin lies in the d shell of Hf. Except in high-spin d⁵ and octahedral d³, the missing orbital term can change its couplings by up to a factor of three, or even their sign."], "structure_in_HSE06": {"in_words": "One Hf lies between the sites, with 7 O at 2.02 to 2.38 Å and 1 Hf at 2.56 Å.", "atoms_as_element_x_y_z_spin": ["Hf 0.00 0.00 0.00 0.36", "O -1.21 -1.53 0.53 0.03", "O -0.73 1.15 1.52 0.03", "O 1.62 -1.17 -0.55 0.03", "O -0.22 1.82 -1.05 0.03", "O -0.68 -0.63 -1.95 0.02", "O 1.02 -0.95 1.87 0.01", "O 1.98 1.31 -0.19 0.02", "Hf 1.23 0.42 -2.21 0.31", "Hf 0.59 2.74 0.82 0.03", "Hf -2.61 -0.03 1.38 0.00", "Hf 0.61 -2.80 0.80 0.01"]}, "spin_on_all_atoms_by_element": {"HSE06": {"Hf": 0.74, "O": 0.26}, "DD-PBE0": {"Hf": 0.74, "O": 0.26}, "r²SCAN": {"Hf": 0.73, "O": 0.27}, "PBEsol": {"Hf": 0.7, "O": 0.3}}, "isotopes": {"¹⁷⁷Hf": {"I": "7/2", "γ/2π_MHz/T": 1.728, "Q_barn": 3.37, "natural_abundance_percent": 18.6, "tests_on_radicals": {"with pure d spin": "none", "with s-like spin": {"all_electron_a_in_HSE06_MHz": 511, "VASP's_error_percent": {"HSE06": 10, "r²SCAN": 10, "PBEsol": 12}}, "VASP's_error_in_b_in_HSE06_percent": -7}}, "¹⁷O": {"I": "5/2", "γ/2π_MHz/T": -5.774, "Q_barn": -0.0256, "natural_abundance_percent": 0.038, "tests_on_radicals": {"with s-like spin": {"all_electron_a_in_HSE06_MHz": -275, "VASP's_error_percent": {"HSE06": 3, "r²SCAN": 15, "PBEsol": 6}}, "with pure p spin": {"all_electron_a_in_HSE06_MHz": -58.8, "VASP's_error_percent": {"HSE06": 5, "r²SCAN": 69, "PBEsol": 19}}, "VASP's_error_in_b_in_HSE06_percent": 2}}}, "about_the_shells": "No symmetry was imposed on the runs. The approximate point group has those of the crystal's operations that keep the nearby atoms within 0.07 Å (0.2 Å in a flexible network, if its bonds match), and the main spins and their couplings within 15%, in HSE06 or on a mesh if one was run. Spins and tensors are averaged over it, since the supercell and its k-point often have less symmetry than the defect. Where they split like nuclei by more than that, the group found is too low. A shell is the nuclei of one element that lie about as far from the defect's middle and whose principal values match within about 5% of the largest, by symmetry or by chance. Its values are their mean, and its place, neighbours and axis are those of one of them. Only the defect's own atoms, those with the most spin and the most strongly coupled are given, and none that lies nearly as close to the defect's image in the next cell. The values are for one frozen structure, whose spin can be gathered on fewer atoms than ESR finds. A real centre that hops or tunnels between like distortions shows their average, and one on another of the host's sites may differ.", "approximate_point_group": "C1", "shells": [{"nucleus": "¹⁷⁷Hf", "count": 1, "role": "the defect's own and the one with the most spin in HSE06", "place_Å": "0.00 0.00 0.00", "neighbours": "7 O at 2.02 to 2.38 Å and 1 Hf at 2.56 Å", "spin_on_each_atom": {"HSE06": 0.359, "DD-PBE0": 0.356, "r²SCAN": 0.347, "PBEsol": 0.315}, "spin_in_its_sphere_in_HSE06": {"s": 0.003, "p": 0.007, "d": 0.351}, "isotropic_a_MHz": {"HSE06": -8.05, "DD-PBE0": -5.28, "r²SCAN": -4.67}, "axial_b_MHz": {"HSE06": 15.4, "DD-PBE0": 15.6, "r²SCAN": 13.7, "PBEsol": 14.4}, "principal_values_in_HSE06_MHz": [-28.3, 22.7, -18.6], "axis_of_b_in_HSE06": "-0.44 -0.13 0.89"}, {"nucleus": "¹⁷⁷Hf", "count": 1, "place_Å": "1.23 0.42 -2.21", "from_the_nearest_atom_with_the_most_spin_Å": 2.56, "neighbours": "7 O at 2.00 to 2.33 Å and 1 Hf at 2.56 Å", "spin_on_each_atom": {"HSE06": 0.306, "DD-PBE0": 0.304, "r²SCAN": 0.303, "PBEsol": 0.272}, "spin_in_its_sphere_in_HSE06": {"s": 0.003, "p": 0.007, "d": 0.288}, "isotropic_a_MHz": {"HSE06": 19.2, "DD-PBE0": 20.7, "r²SCAN": 18.5}, "axial_b_MHz": {"HSE06": 14.1, "DD-PBE0": 14.3, "r²SCAN": 12.8, "PBEsol": 13.8}, "principal_values_in_HSE06_MHz": [47.4, 6.72, 3.48], "axis_of_b_in_HSE06": "-0.52 -0.19 0.83"}, {"nucleus": "¹⁷O", "count": 1, "place_Å": "-1.21 -1.53 0.53", "from_the_nearest_atom_with_the_most_spin_Å": 2.02, "neighbours": "4 Hf at 2.02 to 2.23 Å", "spin_on_each_atom": {"HSE06": 0.03, "DD-PBE0": 0.03, "r²SCAN": 0.03, "PBEsol": 0.034}, "spin_in_its_sphere_in_HSE06": {"p": 0.012}, "isotropic_a_MHz": {"HSE06": -1.21, "DD-PBE0": -1.15, "r²SCAN": -3.57, "PBEsol": -0.32}, "core's_part_of_a_in_HSE06_MHz": 2.23, "axial_b_MHz": {"HSE06": -3.9, "DD-PBE0": -3.91, "r²SCAN": -3.77, "PBEsol": -4.02}, "principal_values_in_HSE06_MHz": [-9.01, 2.83, 2.56], "axis_of_b_in_HSE06": "-0.15 0.53 0.84", "quadrupole_coupling_eQVzz/h_MHz": {"HSE06": -2.26, "DD-PBE0": -2.24, "r²SCAN": -2.14, "PBEsol": -2.08}, "η_in_HSE06": 0.5}, {"nucleus": "¹⁷O", "count": 1, "place_Å": "-0.73 1.15 1.52", "from_the_nearest_atom_with_the_most_spin_Å": 2.04, "neighbours": "4 Hf at 2.04 to 2.22 Å", "spin_on_each_atom": {"HSE06": 0.032, "DD-PBE0": 0.032, "r²SCAN": 0.032, "PBEsol": 0.037}, "spin_in_its_sphere_in_HSE06": {"p": 0.01}, "isotropic_a_MHz": {"HSE06": -0.39, "DD-PBE0": -0.37, "r²SCAN": -2.73, "PBEsol": 0.56}, "core's_part_of_a_in_HSE06_MHz": 1.89, "axial_b_MHz": {"HSE06": -3.95, "DD-PBE0": -3.96, "r²SCAN": -3.83, "PBEsol": -4.05}, "principal_values_in_HSE06_MHz": [-8.29, 4.35, 2.77], "axis_of_b_in_HSE06": "0.41 0.88 -0.21", "quadrupole_coupling_eQVzz/h_MHz": {"HSE06": -1.68, "DD-PBE0": -1.65, "r²SCAN": -1.58, "PBEsol": -1.5}, "η_in_HSE06": 0.91}, {"nucleus": "¹⁷O", "count": 1, "place_Å": "2.70 1.62 -2.92", "from_the_nearest_atom_with_the_most_spin_Å": 4.29, "neighbours": "4 Hf at 2.03 to 2.29 Å", "spin_on_each_atom": {"HSE06": 0.025, "DD-PBE0": 0.025, "r²SCAN": 0.026, "PBEsol": 0.027}, "spin_in_its_sphere_in_HSE06": {"p": 0.011}, "isotropic_a_MHz": {"HSE06": -0.98, "DD-PBE0": -0.91, "r²SCAN": -3.12, "PBEsol": -0.06}, "core's_part_of_a_in_HSE06_MHz": 2.0, "axial_b_MHz": {"HSE06": -3.28, "DD-PBE0": -3.3, "r²SCAN": -3.29, "PBEsol": -3.38}, "principal_values_in_HSE06_MHz": [-7.53, 2.51, 2.09], "axis_of_b_in_HSE06": "0.17 0.58 0.80", "quadrupole_coupling_eQVzz/h_MHz": {"HSE06": 1.22, "DD-PBE0": 1.21, "r²SCAN": 1.17, "PBEsol": 1.22}, "η_in_HSE06": 0.57}, {"nucleus": "¹⁷⁷Hf", "count": 1, "place_Å": "-1.95 -2.25 -1.37", "from_the_nearest_atom_with_the_most_spin_Å": 3.28, "neighbours": "7 O at 2.06 to 2.19 Å", "spin_on_each_atom": {"HSE06": 0.005, "DD-PBE0": 0.005, "r²SCAN": 0.006, "PBEsol": 0.008}, "spin_in_its_sphere_in_HSE06": {"d": 0.004}, "isotropic_a_MHz": {"HSE06": 6.18, "DD-PBE0": 6.31, "r²SCAN": 5.93, "PBEsol": 7.53}, "axial_b_MHz": {"HSE06": 0.2, "DD-PBE0": 0.2, "r²SCAN": 0.21, "PBEsol": 0.21}, "principal_values_in_HSE06_MHz": [6.59, 6.03, 5.92], "axis_of_b_in_HSE06": "0.91 -0.16 0.39"}, {"nucleus": "¹⁷O", "count": 1, "place_Å": "0.26 1.10 -3.82", "from_the_nearest_atom_with_the_most_spin_Å": 3.98, "neighbours": "3 Hf at 2.00 to 2.08 Å", "spin_on_each_atom": {"HSE06": 0.019, "DD-PBE0": 0.019, "r²SCAN": 0.019, "PBEsol": 0.021}, "spin_in_its_sphere_in_HSE06": {"p": 0.009}, "isotropic_a_MHz": {"HSE06": -1.04, "DD-PBE0": -1.03, "r²SCAN": -2.57, "PBEsol": -0.53}, "core's_part_of_a_in_HSE06_MHz": 1.67, "axial_b_MHz": {"HSE06": -2.73, "DD-PBE0": -2.75, "r²SCAN": -2.68, "PBEsol": -2.83}, "principal_values_in_HSE06_MHz": [-6.5, 1.89, 1.48], "axis_of_b_in_HSE06": "-0.70 0.12 0.70", "quadrupole_coupling_eQVzz/h_MHz": {"HSE06": -1.29, "DD-PBE0": -1.26, "r²SCAN": -1.12, "PBEsol": -1.06}, "η_in_HSE06": 0.04}, {"nucleus": "¹⁷⁷Hf", "count": 1, "place_Å": "0.59 2.74 0.82", "from_the_nearest_atom_with_the_most_spin_Å": 2.92, "neighbours": "7 O at 2.00 to 2.24 Å", "spin_on_each_atom": {"HSE06": 0.03, "DD-PBE0": 0.031, "r²SCAN": 0.032, "PBEsol": 0.041}, "spin_in_its_sphere_in_HSE06": {"d": 0.026}, "isotropic_a_MHz": {"HSE06": -4.75, "DD-PBE0": -4.52, "r²SCAN": -6.6, "PBEsol": -3.1}, "axial_b_MHz": {"HSE06": 1.24, "DD-PBE0": 1.28, "r²SCAN": 1.17, "PBEsol": 1.58}, "principal_values_in_HSE06_MHz": [-6.45, -5.52, -2.28], "axis_of_b_in_HSE06": "-0.26 0.85 0.46"}], "agreement_between_methods": {"about": "Each is against HSE06. The overlap is 1 − Σ|s − s′|/Σ(|s| + |s′|) over all atoms, and is 1 where their spins are the same. The counts and the mean are over the shells above that have a principal value of 5 MHz or more in HSE06, and the mean is of the changes' sizes, in the principal value whose axis lies nearest to that of HSE06's largest. DD-PBE0 has nearly HSE06's share of exact exchange in this host, so their agreement is little test.", "DD-PBE0": {"overlap_of_the_atoms'_spins": 0.99, "shells_with_the_same_sign_of_a": "8 of 8", "same_strongest_shell": true, "mean_change_in_the_largest_principal_value_percent": 2}, "r²SCAN": {"overlap_of_the_atoms'_spins": 0.98, "shells_with_the_same_sign_of_a": "8 of 8", "same_strongest_shell": true, "mean_change_in_the_largest_principal_value_percent": 20}, "PBEsol": {"overlap_of_the_atoms'_spins": 0.92, "shells_with_the_same_sign_of_a": "6 of 8", "same_strongest_shell": true, "mean_change_in_the_largest_principal_value_percent": 13}}, "host_crystal": {"space_group": "P2_1/c", "primitive_cell_Å": ["5.1136 0.0000 -0.0068", "0.0000 5.1816 0.0000", "-0.8647 0.0000 5.2237"], "supercell_matrix": [[-1, 2, -1], [1, 2, 1], [2, -1, -1]], "nearest_image_Å": 12.4}, "run_times": ["a rough start in PBEsol or PBEsol+U, an HSE06 relaxation, and the couplings in HSE06 and then in the three other methods, in VASP (145 atoms): 7,690 s on 16 vCPUs (AMD EPYC)."]}